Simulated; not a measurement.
{"formula": "BaGd2ZnO5", "space_group": "Pnma", "property": "relaxed structure and ground state", "method": {"name": "r²SCAN", "program": "dft", "in_general": "The crystal is relaxed with density functional theory in a plane-wave PAW code, using r²SCAN, a meta-GGA functional, with spin. DFT starts from a learned potential's guess (PET-MAD or PET-OMat) where that lies near the starting structure, and from the starting structure too where the guess goes far. A few collinear magnetic orders are tried wherever a moment survives, and the relaxation keeps the starting symmetry unless such an order lowers it. All this is at 0 K, for perfectly ordered crystals, without zero-point energy, spin–orbit coupling, a Hubbard U or long-range dispersion forces."}, "values": {"volume_Å3_per_atom": 14.28, "density_g_per_cm3": 7.71, "formation_energy_eV_per_atom": -3.087, "cohesive_energy_eV_per_atom": 5.95, "band_gap_eV": 3.48, "least_direct_gap_eV": 3.48, "magnetic_order": "antiferromagnetic", "net_spin_moment_μB_per_formula_unit": 0.0, "largest_atomic_spin_moment_μB": 6.87}, "structure": {"cell": {"a": 12.468, "b": 5.768, "c": 7.15}, "sites": [["Ba", "4c", 0.0998, 0.25, 0.0764], ["Gd", "4c", 0.2075, 0.25, 0.6189], ["Gd", "4c", 0.4254, 0.25, 0.8987], ["Zn", "4c", 0.3498, 0.25, 0.3087], ["O", "4c", 0.4006, 0.25, 0.5699], ["O", "8d", 0.0654, 0.5049, 0.668], ["O", "8d", 0.2248, 0.0035, 0.3551]], "relaxed_in": "r²SCAN", "starting_structure": "a measured one from the Crystallography Open Database", "before_relaxation": {"space_group": "Pnma", "cell": {"a": 12.497, "b": 5.776, "c": 7.16}, "sites": [["Ba", "4c", 0.0994, 0.25, 0.0758], ["Gd", "4c", 0.2075, 0.25, 0.6194], ["Gd", "4c", 0.4253, 0.25, 0.898], ["Zn", "4c", 0.351, 0.25, 0.3095], ["O", "4c", 0.3993, 0.25, 0.5745], ["O", "8d", 0.0684, 0.5058, 0.6685], ["O", "8d", 0.2219, 0.0032, 0.3558]]}}, "measured": ["Measured at an unlisted temperature: a = 12.497 Å, b = 5.776 Å and c = 7.160 Å (Nakamura et al., Journal of the Ceramic Society of Japan 126, 292, 2018; COD 1549362). The relaxed volume is 0.5% smaller. In the measured cell, the relaxed fractional coordinates put every atom within 0.04 Å of its measured place."], "notes_on_the_results": {"notes": ["Relaxed BaGd₂ZnO₅: space group Pnma, 36 atoms in the primitive cell, 14.28 Å³ per atom, 7.71 g/cm³", "Neighbours: Ba has 11 O at 2.70 to 3.30 Å and 1 Zn at 3.22 Å. Gd1 and Gd2 have 7 O at 2.33 to 2.43 Å and 1 Zn at 2.84 to 3.08 Å. Zn has 5 O (1 at 1.97, 2 at 2.03 and 2 at 2.14 Å) and 2 Gd at 2.84 and 3.08 Å [ZnO₅ square pyramid]. O1 has 1 Zn at 1.97 Å, 2 Gd at 2.37 and 2.43 Å and 3 Ba (1 at 2.70 and 2 at 2.88 Å). O2 and O3 have 1 Zn at 2.03 to 2.14 Å, 3 Gd at 2.33 to 2.40 Å and 2 Ba at 2.90 to 3.30 Å. The shortest Gd–Gd distance is 3.37 Å, Ba–Gd 3.54 Å and Ba–Ba 3.96 Å.", "Formation energy: −3.087 eV per atom, from bcc Ba (space group Im-3m), ferromagnetic hcp Gd (space group P6_3/mmc), hcp Zn (space group P6_3/mmc) and O₂ molecules.", "Magnetism: undecided, since the lowest states are too close to rank with confidence. One has a net moment of 3.5 μB per formula unit, and the results here are for another, which is antiferromagnetic, with no net moment. Spins are opposed in all of the Gd1–Gd2 pairs at 3.37 Å and in none at 3.52 Å. The spins form alternating (001) layers, 1.6 to 2.0 Å apart. The pairs that O bridges at over 140° are Gd–O–Gd at 4.71 Å (164°), all parallel. The moments within atomic spheres, whose radii are about 0.4 of each atom's shortest bond and so grow with it, are Gd1 ±6.86, Gd2 ±6.87 μB.", "This is the lowest state found from 52 collinear starts. On the structure relaxed from parallel spins, rougher runs with fewer k-points give the states these energies in meV per Gd, by the share of pairs that are opposed: this order (all of Gd1–Gd2 at 3.37 Å, none at 3.52 Å, none of Gd1–Gd1 at 4.71 Å and all of Gd1–Gd2 at 5.82 Å), −3.1; all of Gd1–Gd2 at 3.37 Å, all at 3.52 Å, none of Gd1–Gd1 at 4.71 Å and all of Gd1–Gd2 at 5.82 Å, −3.1; 3/4 of Gd1–Gd2 at 3.37 Å, 1/4 at 3.52 Å, half of Gd1–Gd1 at 4.71 Å and 3/4 of Gd1–Gd2 at 5.82 Å, −3.0; half of Gd1–Gd2 at 3.37 Å, half at 3.52 Å, all of Gd1–Gd1 at 4.71 Å and half of Gd1–Gd2 at 5.82 Å, −2.8; parallel, 0. With the full k-points, and relaxed only where that promised a gain, this state lies 3.1 meV per Gd below parallel spins. This order promised next to none, so its structure is the one to which the parallel start relaxed. The list leaves out further states, from −3.0 up.", "Band gap (r²SCAN): 3.48 eV, direct, at Γ."]}, "run_times": {"this_calculation": ["The learned potential PET-OMat, first guess at the structure, which DFT may not use (36 atoms): 7 s on 4 vCPUs (AMD EPYC).", "r²SCAN single point, 12 runs (36 atoms, spin-polarised): from 36 s (16 k-points, light settings) to 74 s (16 k-points) on 4 vCPUs (AMD EPYC), summing to 9.8 min.", "r²SCAN single point, 45 runs (spin-polarised): from 8 s (36 atoms, 18 k-points, light settings) to 80 s (36 atoms, 80 k-points) on 16 vCPUs, summing to 16 min.", "r²SCAN relaxation (36 atoms, 16 k-points, spin-polarised, 5 steps): 37 s on 16 vCPUs (AMD EPYC).", "r²SCAN single point with band energies, 4 runs (36 atoms, 80 k-points, spin-polarised): from 59 s (bands at 12 k-points) to 3.2 min (bands at 58 k-points) on 16 vCPUs, summing to 6.9 min.", "Together these used 6.9 vCPU-hours."]}}